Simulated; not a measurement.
{"material": "amorphous SiO₂/largely crystalline HfO₂ with an oxide layer of 75% Zr and 25% Na", "family": "dipole layers between amorphous silica and largely crystalline hafnia", "design": {"dopant": "Zr", "codopant": "Na", "share": 25}, "added_cations_1e14_per_cm2": {"Na": 1.81, "Zr": 5.44}, "method": "Learned potentials made this structure. NEP89 quenched the two films, and PET-MAD relaxed them, and then, with every mass set to 25 u, melted the middle of the stack at 5000 K, held it at 3200 K for 4.5 ps, cooled it to 1400 K in 9 ps and then to 100 K, and relaxed it. r²SCAN at 500 eV (PAW, Γ point, dipole correction) then relaxed it for up to 12 steps, towards 0.12 eV/Å. Atoms tagged 0 stayed where the potentials put them, and those tagged 2 moved as one body. The undoped stacks' and crystalline oxides' values were calculated beforehand in the DFT code, with the same PAW files. A threshold shift is the vacuum step of a blank, which is the same stack with a layer of HfO₂, less this stack's.", "check_against_measurements": "This method missed its check: for six elements, differences between mean shifts were 0.32 V off, where 0.25 was allowed and predicting no change gives 0.44. That supports a large change's direction, and not its size. The other quantities are unchecked. No measured shift was compared for Na. No measured shift was compared for Zr.", "limits": "There is no silicon channel, gate metal or fixed charge, and the layer was put at the interface by hand. The potentials have no explicit long-range electrostatics. PET-MAD's energies favour large dipoles more than r²SCAN's do, so it probably exaggerates differences between layers. The slab's free faces can set its gap. The melt's height is fixed by an assumed volume for each oxide, which the added thickness mostly repeats.", "note": "This is one small glass. Its step scatters from glass to glass by 0.6 to 1.2 V, depending on the layer, so only the mean of many is a prediction. A state's shares are as the DFT code divides it among the atoms, and another division would give other shares.", "zero_of_the_shifts": "The blank only adds HfO₂ to HfO₂, which should shift nothing, yet its vacuum step lies 0.26 ± 0.05 V from that of the stack with no layer, for an unknown cause. So the zero of these shifts is unsure by about that much, and those from the blank were mostly more negative than the measured ones.", "threshold_shift_of_all_cells_V": {"mean": -0.462, "standard_error": 0.076, "cells": 128, "mean_from_the_stack_with_no_layer": -0.198}, "r2SCAN": {"vacuum_step_hafnia_less_silica_eV": -0.674, "slab_gap_eV": 4.387, "highest_filled_state_shares": {"Si": 0.01, "O": 0.96, "Hf": 0.02, "Na": 0.0, "Zr": 0.01}, "lowest_empty_state_shares": {"Si": 0.02, "O": 0.31, "Hf": 0.08, "Na": 0.0, "Zr": 0.59}, "threshold_shift_V": -1.158, "largest_force_left_eV_per_angstrom": 0.116, "dopants": {"Na": {"effective_coordination_number": 4.28, "oxygen_bond_angstrom": 2.363, "share_of_its_oxygens_on_Si": 0.89, "share_of_its_oxygens_on_Hf": 0.44}, "Zr": {"effective_coordination_number": 5.82, "oxygen_bond_angstrom": 2.124, "share_of_its_oxygens_on_Si": 0.46, "share_of_its_oxygens_on_Hf": 0.66}}, "Si_O_Si_bridges": 38, "oxygens_on_one_Si": 20, "O_O_bonds": 0}, "structure_from_the_learned_potentials": {"cell_angstrom": [10.5, 10.5, 29.0], "elements": "Si O O O O Si O Si O O O O O O O O Si O O O O Si Si O Si Si Si Si O O O O O O O O O Si O O O Si Si O O O Si O Si Si Si Si O O Si O O O O O O O Si Si O O Si Si O Si O O Hf O O O Hf O O Hf O Hf Hf Hf O O O Hf Hf Hf O O O O O O O O O O O Hf O Hf Hf O O O Hf Hf O Hf O Hf O O O O O Hf Hf O O O O O Hf O O O O Hf Hf O Hf O O O O O O O Hf Hf O Na Zr Zr O O O O Zr O O O O O Zr Zr Zr Na O O O", "tags": "111110011001101000000000011101110111111111001001100110110110101100000001212111111121211212121212122122221121111111212222212221112212211122221222111111111111111111111", "positions_angstrom": [[2.574, 9.573, 11.034], [7.623, 5.076, 11.867], [6.51, 9.247, 14.092], [8.138, 7.975, 12.37], [3.937, 10.228, 10.432], [8.188, 0.898, 6.826], [1.486, 5.811, 5.178], [5.438, 2.489, 15.41], [10.25, 3.979, 11.042], [5.612, 6.841, 7.174], [10.018, 4.666, 8.437], [9.4, 1.689, 11.779], [1.526, 2.728, 12.392], [2.063, 1.444, 7.798], [8.891, 9.196, 10.216], [3.98, 1.221, 5.849], [5.26, 0.381, 6.42], [0.76, 6.857, 7.493], [5.217, 0.581, 8.02], [10.128, 4.132, 5.93], [8.543, 2.496, 7.153], [6.962, 6.324, 7.973], [1.515, 7.2, 6.087], [6.756, 0.891, 6.014], [4.861, 9.972, 9.128], [3.424, 6.064, 14.885], [9.481, 2.656, 10.464], [6.825, 10.452, 15.165], [9.312, 0.175, 5.852], [3.976, 2.733, 16.016], [5.532, 4.017, 11.185], [2.364, 7.96, 11.062], [3.102, 7.544, 6.3], [10.288, 9.542, 12.348], [8.322, 0.549, 15.155], [2.385, 10.123, 12.56], [6.274, 9.458, 9.745], [0.638, 4.114, 12.413], [1.444, 10.433, 10.14], [10.368, 1.768, 9.327], [6.656, 5.476, 9.324], [10.068, 7.774, 15.476], [1.259, 4.335, 5.891], [4.125, 8.691, 8.435], [3.963, 5.296, 13.568], [7.865, 5.227, 7.107], [2.407, 1.551, 6.167], [6.535, 6.659, 13.995], [7.461, 7.946, 13.822], [0.943, 5.465, 8.314], [9.067, 4.085, 7.186], [7.739, 9.167, 9.119], [6.009, 9.522, 19.825], [0.387, 9.993, 7.717], [9.429, 8.47, 11.548], [6.602, 2.687, 16.477], [1.448, 0.438, 5.471], [5.607, 0.971, 14.814], [10.346, 4.182, 13.834], [7.754, 7.709, 8.406], [7.993, 3.191, 9.987], [8.077, 10.421, 8.172], [6.988, 4.413, 10.531], [1.346, 6.649, 11.06], [0.643, 8.482, 5.534], [5.111, 9.277, 6.095], [0.287, 9.986, 6.094], [4.492, 8.036, 6.978], [2.027, 2.975, 5.434], [0.948, 0.635, 8.718], [1.867, 4.512, 7.394], [1.53, 5.492, 12.197], [8.498, 9.672, 22.284], [0.972, 0.761, 17.787], [4.617, 9.665, 23.77], [3.514, 0.904, 18.192], [10.204, 0.955, 19.636], [8.84, 4.612, 18.173], [8.902, 0.754, 17.946], [2.16, 6.091, 18.384], [0.995, 4.466, 17.875], [4.876, 7.848, 19.696], [0.663, 0.91, 23.381], [10.184, 1.021, 16.165], [7.382, 0.923, 22.001], [0.132, 9.225, 16.069], [8.755, 6.207, 20.206], [5.914, 0.918, 23.394], [7.481, 6.123, 18.674], [3.255, 6.156, 22.29], [3.484, 9.598, 20.07], [1.808, 9.658, 23.808], [0.866, 2.61, 19.681], [4.617, 6.159, 23.772], [6.027, 6.222, 20.099], [1.809, 6.155, 23.809], [0.782, 6.066, 19.865], [7.062, 6.171, 23.822], [1.812, 2.656, 23.808], [3.455, 6.194, 20.08], [4.667, 4.415, 21.806], [0.665, 7.908, 23.385], [4.663, 0.913, 21.809], [0.664, 4.408, 23.384], [0.606, 0.857, 12.476], [6.44, 4.227, 18.656], [4.62, 2.667, 23.763], [6.397, 9.731, 16.599], [7.8, 2.753, 17.98], [2.23, 9.663, 18.314], [4.59, 6.242, 16.054], [4.82, 0.826, 19.705], [3.485, 4.44, 18.188], [10.231, 4.286, 19.646], [9.91, 0.922, 21.797], [4.019, 2.664, 20.167], [9.914, 7.916, 21.801], [4.667, 7.907, 21.812], [9.867, 9.671, 23.755], [5.914, 4.418, 23.396], [8.5, 6.171, 22.29], [3.375, 7.724, 14.574], [7.385, 7.919, 22.004], [7.063, 2.669, 23.816], [7.06, 9.669, 23.814], [0.789, 9.724, 19.835], [4.784, 4.498, 19.705], [6.539, 1.252, 18.827], [2.136, 0.908, 21.993], [9.868, 6.166, 23.763], [8.791, 2.646, 20.02], [8.498, 2.672, 22.286], [3.253, 9.659, 22.291], [1.138, 7.871, 18.171], [7.464, 9.7, 18.463], [3.608, 7.89, 18.059], [9.912, 4.42, 21.8], [2.14, 7.906, 22.0], [7.385, 4.424, 22.006], [2.136, 4.407, 21.995], [1.24, 2.594, 16.015], [9.87, 2.668, 23.757], [5.916, 7.915, 23.399], [3.253, 2.659, 22.286], [0.721, 0.606, 14.404], [3.582, 3.376, 12.006], [1.831, 9.204, 14.601], [2.563, 2.659, 17.472], [8.554, 8.029, 14.993], [9.293, 2.866, 16.349], [0.664, 7.657, 14.262], [6.125, 7.629, 17.973], [10.159, 7.935, 19.652], [2.978, 9.548, 16.262], [10.339, 7.204, 11.094], [10.029, 6.348, 16.235], [8.749, 9.75, 20.139], [8.633, 7.953, 18.291], [4.701, 8.198, 16.331], [5.931, 5.011, 13.048], [0.207, 4.461, 15.864], [8.289, 2.682, 13.902], [2.112, 5.462, 15.631], [1.652, 5.829, 9.695], [5.971, 3.397, 14.144]]}, "structure_after_r2SCAN": {"cell_angstrom": [10.5, 10.5, 29.0], "elements": "Si O O O O Si O Si O O O O O O O O Si O O O O Si Si O Si Si Si Si O O O O O O O O O Si O O O Si Si O O O Si O Si Si Si Si O O Si O O O O O O O Si Si O O Si Si O Si O O Hf O O O Hf O O Hf O Hf Hf Hf O O O Hf Hf Hf O O O O O O O O O O O Hf O Hf Hf O O O Hf Hf O Hf O Hf O O O O O Hf Hf O O O O O Hf O O O O Hf Hf O Hf O O O O O O O Hf Hf O Na Zr Zr O O O O Zr O O O O O Zr Zr Zr Na O O O", "tags": "111110011001101000000000011101110111111111001001100110110110101100000001212111111121211212121212122122221121111111212222212221112212211122221222111111111111111111111", "positions_angstrom": [[2.64, 9.542, 10.965], [7.778, 5.2, 11.796], [6.741, 9.127, 14.361], [8.169, 8.063, 12.308], [3.96, 10.285, 10.402], [8.188, 0.898, 6.826], [1.486, 5.811, 5.178], [5.853, 2.46, 15.393], [10.344, 4.019, 11.055], [5.612, 6.841, 7.174], [10.018, 4.666, 8.437], [9.539, 1.732, 11.822], [1.672, 2.736, 12.28], [2.063, 1.444, 7.798], [8.957, 9.187, 10.157], [3.98, 1.221, 5.849], [5.26, 0.381, 6.42], [0.76, 6.857, 7.493], [5.217, 0.581, 8.02], [10.128, 4.132, 5.93], [8.543, 2.496, 7.153], [6.962, 6.324, 7.973], [1.515, 7.2, 6.087], [6.756, 0.891, 6.014], [4.861, 9.972, 9.128], [3.756, 6.119, 14.858], [9.569, 2.688, 10.502], [7.252, 10.506, 15.196], [9.312, 0.175, 5.852], [4.338, 2.701, 15.826], [5.713, 3.997, 11.274], [2.458, 7.937, 10.961], [3.102, 7.544, 6.3], [10.361, 9.587, 12.294], [8.77, 0.487, 15.042], [2.541, 10.071, 12.484], [6.279, 9.444, 9.735], [0.781, 4.115, 12.402], [1.48, 10.419, 10.124], [10.411, 1.778, 9.342], [6.66, 5.461, 9.314], [10.524, 7.805, 15.302], [1.259, 4.335, 5.891], [4.125, 8.691, 8.435], [4.235, 5.256, 13.571], [7.865, 5.227, 7.107], [2.407, 1.551, 6.167], [6.863, 6.628, 14.13], [7.748, 7.924, 13.847], [0.943, 5.465, 8.314], [9.067, 4.085, 7.186], [7.751, 9.164, 9.117], [6.723, 9.498, 19.654], [0.387, 9.993, 7.717], [9.501, 8.509, 11.51], [6.912, 2.447, 16.582], [1.448, 0.438, 5.471], [6.1, 1.014, 14.65], [10.58, 4.214, 13.852], [7.754, 7.709, 8.406], [8.092, 3.215, 10.005], [8.077, 10.421, 8.172], [7.096, 4.449, 10.535], [1.419, 6.651, 11.044], [0.643, 8.482, 5.534], [5.111, 9.277, 6.095], [0.287, 9.986, 6.094], [4.492, 8.036, 6.978], [2.027, 2.975, 5.434], [0.948, 0.635, 8.718], [1.867, 4.512, 7.394], [1.701, 5.482, 12.147], [9.29, 9.684, 22.092], [1.601, 0.733, 17.571], [5.409, 9.677, 23.578], [4.128, 0.955, 18.069], [10.926, 0.96, 19.46], [9.563, 4.602, 17.872], [9.552, 0.783, 17.822], [2.867, 6.089, 18.023], [1.596, 4.474, 17.707], [5.595, 7.839, 19.481], [1.455, 0.922, 23.189], [10.685, 1.026, 16.036], [8.175, 0.935, 21.809], [0.598, 9.236, 15.924], [9.531, 6.149, 19.974], [6.707, 0.93, 23.202], [8.181, 6.16, 18.453], [4.047, 6.168, 22.098], [4.22, 9.614, 19.916], [2.6, 9.67, 23.616], [1.608, 2.62, 19.41], [5.41, 6.171, 23.58], [6.796, 6.251, 19.908], [2.602, 6.167, 23.617], [1.546, 6.086, 19.606], [7.855, 6.183, 23.63], [2.605, 2.668, 23.616], [4.211, 6.213, 19.829], [5.46, 4.427, 21.615], [1.458, 7.92, 23.193], [5.456, 0.925, 21.617], [1.457, 4.42, 23.192], [0.78, 0.85, 12.397], [7.13, 4.29, 18.444], [5.412, 2.679, 23.572], [6.88, 9.92, 16.684], [8.356, 2.741, 17.86], [2.952, 9.687, 18.162], [4.891, 6.249, 16.055], [5.497, 0.833, 19.538], [4.078, 4.357, 18.056], [10.93, 4.338, 19.453], [10.702, 0.934, 21.605], [4.76, 2.68, 20.015], [10.707, 7.928, 21.61], [5.46, 7.919, 21.62], [10.66, 9.683, 23.563], [6.706, 4.43, 23.204], [9.293, 6.183, 22.098], [3.84, 7.732, 14.411], [8.178, 7.931, 21.812], [7.855, 2.681, 23.624], [7.852, 9.681, 23.622], [1.527, 9.736, 19.662], [5.455, 4.519, 19.503], [7.297, 1.277, 18.883], [2.929, 0.92, 21.801], [10.661, 6.178, 23.571], [9.537, 2.696, 19.83], [9.291, 2.684, 22.094], [4.045, 9.671, 22.099], [1.817, 7.897, 17.927], [8.18, 9.76, 18.366], [4.296, 8.029, 17.895], [10.704, 4.432, 21.609], [2.933, 7.918, 21.808], [8.177, 4.436, 21.814], [2.929, 4.419, 21.803], [1.579, 2.65, 15.931], [10.663, 2.68, 23.565], [6.708, 7.927, 23.207], [4.045, 2.671, 22.094], [1.131, 0.612, 14.283], [3.587, 3.785, 11.775], [2.309, 9.235, 14.512], [2.993, 2.636, 17.369], [9.022, 8.078, 14.788], [9.603, 2.81, 16.134], [1.135, 7.691, 14.104], [6.763, 7.514, 17.676], [10.915, 7.924, 19.448], [3.588, 9.586, 16.067], [10.42, 7.221, 11.123], [10.389, 6.413, 16.098], [9.508, 9.789, 19.977], [9.294, 7.999, 18.171], [5.302, 8.209, 16.093], [6.211, 5.004, 13.113], [0.441, 4.456, 15.937], [8.627, 2.632, 13.915], [2.472, 5.65, 15.719], [1.679, 5.82, 9.674], [6.495, 3.5, 14.29]]}, "run_times": ["melt and quench of 2 cells with the learned potential PET-MAD, 64 runs (165 atoms): 2,110 to 6,546 s each on 4 vCPUs (AMD EPYC, Intel Xeon).", "r²SCAN relaxation, 128 runs (165 atoms): 109 to 1,124 s each on 16 vCPUs (AMD EPYC, Intel Xeon).", "HSE06 single point, 4 runs (165 atoms): 453 to 757 s each on 16 vCPUs (AMD EPYC)."]}